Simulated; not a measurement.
{"formula": "Hf3Fe2Si3", "space_group": "Cmcm", "property": "magnetic ground state among collinear orders", "method": {"name": "r²SCAN", "program": "dft", "known_error": "On metals of V to Ni other than oxides and halides in our tests, it told rightly whether a magnet has a net moment or is an antiferromagnet in 82 of 96, made strong magnets' net moments 14% too large on average, and gave moments to 13 of 22 that have no magnetic order. Its competing phases and elements may have used one too. Put on one zero, their energies agreed within 0.13 meV per atom in nine of ten, but about one magnetic run in fifty ended in another state."}, "notes": ["The moments are spins alone, and a site's is that within a sphere whose radius is about 0.4 of its atom's shortest bond.", "A label such as Hf1 counts that element's sites, in the structure's order.", "The values with spin–orbit coupling rest on a further run, with no atom moved and the spins started along c. All the others leave it out.", "r²SCAN puts the magnetic metals Cr, Fe and Co too low in energy beside many of their compounds, so one that has been made can seem unstable, most of all where that element is among its competing phases.", "r²SCAN can give a metal moments that are too large, or that the real one lacks, and can choose the wrong order."], "caution": "Some of these results are doubtful; see the notes after them.", "values": {"magnetic_order": "antiferromagnetic", "kind_of_order_is_decided_in_this_method": true, "net_moment_μB_per_formula_unit": 0.0, "site_moments_μB": {"Hf1": [0.04, -0.04], "Fe": [1.86, -1.86]}, "with_spin_orbit": {"sizes_of_spin_moments_μB": {"Fe": 1.85}}, "without_it_on_the_same_k_points": {"sizes_of_spin_moments_μB": {"Fe": 1.85}}, "list_of_orders": [{"order": "parallel spins", "energy_meV_per_magnetic_atom": 0}, {"order": "the ground state's order (spins opposed in half of the Fe–Fe pairs at 2.86 Å, none at 4.35 Å, none at 5.15 Å, half at 5.98 Å and all at 6.00 Å)", "energy_meV_per_magnetic_atom": 31}, {"order": "spins opposed in none of the Fe–Fe pairs at 2.86 Å, all at 4.35 Å, none at 5.15 Å, none at 5.98 Å and none at 6.00 Å", "energy_meV_per_magnetic_atom": 33}, {"order": "spins opposed in half of the Fe–Fe pairs at 2.86 Å, none at 4.35 Å, none at 5.15 Å, half at 5.98 Å and none at 6.00 Å", "energy_meV_per_magnetic_atom": 40}, {"order": "spins opposed in all of the Fe–Fe pairs at 2.86 Å, none at 4.35 Å, all at 5.15 Å, all at 5.98 Å and all at 6.00 Å", "energy_meV_per_magnetic_atom": 79}]}, "structure": {"cell": {"a": 3.803, "b": 9.994, "c": 12.963}, "sites": [["Hf", "4c", 0, 0.1328, 0.25], ["Hf", "8f", 0, 0.4227, 0.116], ["Fe", "8f", 0, 0.2774, 0.5839], ["Si", "4c", 0, 0.8349, 0.25], ["Si", "8f", 0, 0.1097, 0.0422]], "relaxed_in": "r²SCAN", "starting_structure": "a calculated one from the Materials Project"}, "ground_state": {"method": "r²SCAN", "program": "dft", "energy_above_hull_meV_per_atom": 26}, "notes_on_the_results": {"notes": ["By their coarse meshes of k-points, the list's energies can be several meV off.", "Spins are opposed in half of the Fe–Fe pairs at 2.94 Å and in all at 3.80 Å. The spins form (110) layers 1.6 to 2.0 Å apart, two up and two down.", "This is the lowest state found from 19 collinear starts. The list's distances and energies, per Fe, are from rougher runs with fewer k-points, on the structure relaxed from parallel spins. With the two compared states relaxed and with the full k-points, this state lies 17.1 meV per Fe below parallel spins. The list leaves out further states, from +42 up.", "In its magnetic order, a distortion shifts atoms by up to 0.02 Å, which is averaged out in the structure that is given."]}}